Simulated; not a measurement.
{"title": "A matched pair for the selective deposition of Ru: Ru(EtCp)₂, with BuSH as the inhibitor, on Cu(110) and on SiOCH", "precursor": "Ru(EtCp)₂ [bis(ethylcyclopentadienyl)ruthenium]", "inhibitor": "BuSH [butanethiol]", "series": ["Selective deposition: Ru(EtCp)₂ [bis(ethylcyclopentadienyl)ruthenium], after BuSH [butanethiol], on two surfaces. The first is each member in turn, and the second is methylated amorphous SiO₂ (a model of SiOCH), with 2.8 Si–CH₃ and 1.4 OH per nm²"], "method": "Plane-wave PAW DFT, on periodic slabs. Learned potentials quenched any glass and proposed the poses and paths, and r²SCAN+rVV10 refined the lowest, so it gives the structures, bond lengths and charges. The other functionals' energies are single points on those structures, with hybrids only where the slab has a gap. A lower pose or path may exist, and only a few sorts of first reaction were searched. On a layer those were up to three sorts at what is left of the surface, and one attack on the inhibitor.", "known_errors": "Such calculations failed our test of whether they predict a measured selectivity. A kinetic rule, which we fixed beforehand, turned their energies into a call of growth on one surface, on the other, or with no selectivity. It was right for 22 of 50 published cases (44%), where always saying “no selectivity” is right for 25. Of the 25 selective cases it got 6 and had 3 backwards, and it called 9 of the other 25 selective. Where all the functionals agreed it was right for 19 of 38. On 24 further cases it got 11, as does that same guess. This tests the slabs, the energies and that rule together, and says nothing of any one energy's accuracy. The simpler comparisons of rates that are given here weren't tested themselves, and neither they nor the methods' agreement should be read as a forecast of whether or where a film grows. Each surface is one small, ideal patch, which is taken to stay as it is. A rate is that of the most reactive site that was found, however scarce, so a face with few such sites can seem as reactive as one with many. Steps, grain boundaries, dirt, later reactions, the precursor's decomposition in the gas and the growth of nuclei are left out, so a ratio of first steps' rates isn't a film's selectivity. This method's transition states missed our check against measurements: r²SCAN+rVV10 put 18 of 19, mostly of small molecules on silicon and metals, lower against the gas than experiments do, and was off by 0.38 eV on average (76% of their mean size, or 3.7 decades in a rate at 250 °C), and rev-vdW-DF2 by 0.30 eV (59%). A second check judged r²SCAN+rVV10's mean errors by pass marks that we fixed beforehand. Its measurements are mostly of small molecules, and its desorptions mostly of weakly bound ones, near 200 K. The 55 free-energy barriers to desorption from metals were 22% off, mostly too high, which passes, but is no better than guessing one value for all (rev-vdW-DF2 was 30% off, mostly too low, and misses). Without Au and Ag r²SCAN+rVV10's error is 32%, which would miss. The 31 on bare oxides and graphite were 18% off, which passes (rev-vdW-DF2 was 29% off, and misses). The 20 prefactors of desorption were 1.5 decades off, mostly too high, which only just passes, but is no better than guessing one value for all. The 16 free-energy barriers to a first reaction on metals were 26% off, mostly too low, which misses (rev-vdW-DF2 was 26% off, mostly too low, and misses). The 14 free-energy barriers to a layer's decomposition on metals were 51% off, mostly too high, which misses, and is no better than guessing one value for all (rev-vdW-DF2 was 50% off, and misses). The worst was four times too high, in a perfect layer that left its fragments no free site, and 3 more layers gave no value. The 10 chances that a precursor reacts at a collision were 4.2 decades off, too high in 8, which misses, and is no better than guessing one value for all (rev-vdW-DF2 was 4.0 decades off, too high in 8, and misses). About half of those references are our estimates from the dose that saturates a face, whereas the calculation is for its best site. The 12 chances that H₂ or CH₄ reacts at a collision with a metal were 1.6 decades off, too high in 12, which passes (rev-vdW-DF2 was 1.0 decades off, too high in 10, and passes). The 43 full layers' densities were 27% off, which misses. On metals the outcome was right for 42 of 43 molecules that react on heating, and 18 of 27 that leave whole, which misses. Another 5 of its slowest cases hadn't ended. No rate was checked for a precursor of Mo, Ru or Hf, on a native oxide, or for any precursor on a layer. The SiOCH slab may not be in its lowest form. ", "definitions": "Energies are electronic ones, in eV, with no zero-point term. A binding energy, a top and a reaction energy count from the surface and the molecule apart, and are negative where they lie lower. A reaction's top is its highest saddle, or what stands in for one, and its products may lie higher still. Its barrier is that top above the whole molecule's bound state, as it's given. No barrier was searched between that state and the gas or a path's start, so the desorption barrier is taken as the binding's size. A reaction's values are those of the site where its path was followed, and its product may lie lower at another. A table of the fastest reaction's rates takes each method's own fastest at each temperature. But on a layer each reaction's way in from the gas was followed too, and gives the top where it's the harder step. A layer's loss counts from the intact layer, with any co-reactant apart. It's that of one of the better-held molecules, so a weaker one may go sooner, and the last ones later. A method that has no value for it is given r²SCAN+rVV10's in the fates. Those and the uptakes are a freshly dosed layer's, before any co-reactant. A star marks what is bound to the surface, and ·H a molecule or ligand that has taken up a hydrogen.", "rates": {"about": "Rates are by transition-state theory, from each named method's energies on r²SCAN+rVV10's structures, with a value for each temperature. The spread is the range of the methods' logarithms. rev-vdW-DF2 and optB88-vdW are close kin, so their agreement shows little. Gases are ideal, with their translation, rigid rotation, symmetry number and spin. Calculated vibrations are r²SCAN+rVV10's harmonic ones, of the whole molecule and of the surface's light atoms that it engages. A small imaginary one counts as real, and any under 50 cm⁻¹ is raised to that. Estimated vibrations come from a rule of ours, which turns a gas's rigid motions into soft vibrations and is fitted to calculated ones, so their prefactors are only typical ones. On 919 calculated states, most of them outside that fit, it misses the free energy's thermal part by 12% on average (about 13-fold in a rate at 280 °C), and by far more with bulky ligands, so it's shifted to match a like calculated state where there is one. For a bulky precursor that is bonded or reacting on an insulator's layer, that shift instead comes from fits of ours to how tightly its structure is held, made on about 4,000 calculated states. With each face left out in turn, they miss those states' thermal part by 5% on average (about threefold in a rate at 250 °C). They're less sure in the most crowded states, and at a top that is no saddle. On a conductor's layer the same fits are used, and are less sure, since they were made on insulators. They're corrected there by half of their mean miss on the clean face, for that precursor or else for others. Every site is taken to cover 0.2 nm², to match the calculated one, to ignore its neighbours and to trap each molecule that strikes it while it's empty. Desorption follows from that by detailed balance. “At once” marks a constant over kT/h, about 10¹³ s⁻¹, where this theory fails and no spread is given. A reaction's rate is how fast an unreacted site is converted for good, if that were its only reaction. A product can fall back until its by-product leaves, or until a further step uses it up, which is assumed to take a second. Only the time that a site spends unreacted is counted, so a rate can exceed that step's. A layer's group that leaves as a molecule counts as lost only once it's in the gas. An H atom that splits off an arriving molecule on a metal is assumed not to return. The rate includes the wait for a molecule, so it can't exceed the collisions, and methods that all reach that limit may still differ on the barrier. Tunnelling, other conformers and a weakly bound molecule's free gliding are left out, so the spread isn't the whole error. These are single steps on an ideal face, and not rates of growth.", "celsius": [150, 250, 350], "pressures_Pa": {"precursor": 10, "inhibitor": 100}}, "surfaces": {"Cu(110)": {"is": "bare Cu(110)", "work_function_eV": {"r²SCAN+rVV10": 4.54}}, "SiOCH": {"is": "methylated amorphous SiO₂ (a model of SiOCH), with 2.8 Si–CH₃ and 1.4 OH per nm²", "note": "This is one patch of 1.5 nm² of one glass, whose sites differ from each other and from other patches'. It has strained small rings, and hollows about 5 Å deep. Its methyls are all on top, where a real low-k film also has them inside, and often pores.", "slab's_band_edges_from_the_vacuum_eV": {"r²SCAN+rVV10": {"highest_filled": -7.73, "lowest_empty": -1.43}, "HSE06-D3(BJ)": {"highest_filled": -8.57, "lowest_empty": -1.24}}}}, "precursor_on_the_clean_surfaces": {"Cu(110)": {"cell": "1.08 nm², 72 atoms before the gas, 4×4 k-points and 510 eV", "doubts": ["Some of these results are doubtful; see the notes after them."], "whole_molecule": {"held_by": "2 bonds between its C and the face's Cu", "shortest_distances_Å": {"its C to the face's Cu": 2.32}, "bader_charge_of_the_bound_molecule_e": -0.02, "binding_energy_eV": {"r²SCAN+rVV10": -1.32, "rev-vdW-DF2": -0.94, "optB88-vdW": -1.08, "spread": "0.38 eV (29%)"}, "vibrations": "calculated", "desorption": {"log10_prefactor_per_second_at_250_C": 17.1, "log10_rate_constant_per_second": {"r²SCAN+rVV10": [2.1, 5.0, 6.9], "rev-vdW-DF2": [6.6, 8.6, 9.9], "optB88-vdW": [4.9, 7.3, 8.8], "spread": [4.5, 3.6, 3.0]}}}, "fastest_reaction_by_r²SCAN+rVV10_at_250_C": {"equation": "Ru(EtCp)₂ → C₁₄H₁₇Ru* + H*, by C–H scission", "doubts": ["Some of these results are doubtful; see the notes after them."], "sort": "scission of one of its C–H bonds", "lengths_at_its_top_Å": {"C–H, parting": 1.54}, "bader_charge_of_the_gas's_atoms_at_its_end_e": -0.65, "reaction_energy_eV": {"r²SCAN+rVV10": -1.54, "rev-vdW-DF2": -0.87, "optB88-vdW": -1.0, "spread": "0.67 eV (44%)"}, "vibrations": "calculated", "log10_prefactor_per_second_at_250_C": 12.5, "notes_on_the_results": {"doubts": ["By r²SCAN+rVV10 at 250 °C its H could return within a second, so its rate holds only if that H is carried off."]}}, "other_reactions": [{"equation": "Ru(EtCp)₂ → Ru(EtCp)* + EtCp*", "doubts": ["Some of these results are doubtful; see the notes after them."], "r²SCAN+rVV10": {"reaction_energy_eV": -2.53}, "notes_on_the_results": {"doubts": ["One of its bonds parts where no saddle was located, so its saddle is that of another stage.", "Its reaction energy is that of a lower form of the product, to which no way was calculated."]}}], "notes_on_the_results": {"doubts": ["The bound molecule comes within 2.6 Å of its periodic image, so its energy includes that contact."]}}, "SiOCH": {"cell": "1.45 nm², 109 atoms before the gas, 1×1 k-points and 540 eV", "whole_molecule": {"held_by": "no bond or hydrogen bond, going by distances", "shortest_distances_Å": {"its C to the face's H": 2.1}, "bader_charge_of_the_bound_molecule_e": 0.03, "binding_energy_eV": {"r²SCAN+rVV10": -0.84, "rev-vdW-DF2": -0.77, "optB88-vdW": -1.1, "HSE06-D3(BJ)": -0.97, "ωB97M-V": -0.9, "spread": "0.33 eV (39%)"}, "vibrations": "calculated", "desorption": {"log10_prefactor_per_second_at_250_C": 17.3, "log10_rate_constant_per_second": {"r²SCAN+rVV10": [8.6, 10.3, 11.4], "rev-vdW-DF2": [9.3, 10.9, 11.9], "optB88-vdW": [5.5, 7.8, 9.3], "HSE06-D3(BJ)": [7.0, 9.0, 10.3], "ωB97M-V": [7.8, 9.6, 10.8], "spread": [3.8, 3.1, 2.6]}}}, "fastest_reaction_by_r²SCAN+rVV10_at_250_C": {"equation": "O–H* + Ru(EtCp)₂ → O–Ru(EtCp)* + EtCpH", "doubts": ["Some of these results are doubtful; see the notes after them."], "sort": "exchange of its EtCp with the face's O–H", "lengths_at_its_top_Å": {"O–H, parting": 1.24, "H–C, forming": 1.35, "Ru–O, forming": 2.17}, "reaction_energy_with_the_by_product_in_the_gas_eV": {"r²SCAN+rVV10": 1.98, "rev-vdW-DF2": 1.89, "optB88-vdW": 1.57, "HSE06-D3(BJ)": 1.96, "ωB97M-V": 2.02, "spread": "0.45 eV (23%)"}, "desorption_barrier_of_the_by_product_eV": {"r²SCAN+rVV10": 1.73, "rev-vdW-DF2": 1.62, "optB88-vdW": 1.71, "HSE06-D3(BJ)": 1.57, "ωB97M-V": 1.57, "spread": "0.16 eV (9%)"}, "vibrations": "calculated", "log10_prefactor_per_second_at_250_C": 12.2, "notes_on_the_results": {"doubts": ["A stretch of its way has no located saddle, and a higher one may lie there."]}}}}, "inhibitor_on_the_clean_surfaces": {"Cu(110)": {"cell": "1.08 nm², 72 atoms before the gas, 4×4 k-points and 510 eV", "whole_molecule": {"held_by": "2 bonds between its S and the face's Cu", "shortest_distances_Å": {"its S to the face's Cu": 2.25}, "bader_charge_of_the_bound_molecule_e": -0.01, "binding_energy_eV": {"r²SCAN+rVV10": -1.38, "rev-vdW-DF2": -1.06, "optB88-vdW": -1.1, "spread": "0.32 eV (23%)"}, "vibrations": "calculated", "desorption": {"log10_prefactor_per_second_at_250_C": 17.4, "log10_rate_constant_per_second": {"r²SCAN+rVV10": [1.8, 4.8, 6.8], "rev-vdW-DF2": [5.7, 8.0, 9.5], "optB88-vdW": [5.2, 7.5, 9.1], "spread": [3.9, 3.2, 2.7]}}}, "fastest_reaction_by_r²SCAN+rVV10_at_250_C": {"equation": "BuSH → SBu* + H*, by S–H scission", "doubts": ["Some of these results are doubtful; see the notes after them."], "sort": "scission of its S–H bond", "lengths_at_its_top_Å": {"S–H, parting": 1.77}, "bader_charge_of_the_gas's_atoms_at_its_end_e": -0.7, "reaction_energy_eV": {"r²SCAN+rVV10": -2.27, "rev-vdW-DF2": -1.76, "optB88-vdW": -1.79, "spread": "0.51 eV (22%)"}, "vibrations": "calculated", "log10_prefactor_per_second_at_250_C": 13.0, "notes_on_the_results": {"doubts": ["Its reaction energy is that of a lower form of the product, to which no way was calculated."]}}, "other_reactions": [{"equation": "BuSH → SH* + C₄H₉*", "r²SCAN+rVV10": {"reaction_energy_eV": -2.13}}]}, "SiOCH": {"cell": "1.45 nm², 109 atoms before the gas, 1×1 k-points and 540 eV", "whole_molecule": {"held_by": "1 hydrogen bond between its S and the face's H and 1 hydrogen bond between its H and the face's O", "shortest_distances_Å": {"its S to the face's H": 2.22, "its H to the face's O": 2.27}, "bader_charge_of_the_bound_molecule_e": 0.06, "binding_energy_eV": {"r²SCAN+rVV10": -0.76, "rev-vdW-DF2": -0.75, "optB88-vdW": -0.96, "HSE06-D3(BJ)": -0.87, "ωB97M-V": -0.77, "spread": "0.21 eV (28%)"}, "vibrations": "calculated", "desorption": {"log10_prefactor_per_second_at_250_C": 16.9, "log10_rate_constant_per_second": {"r²SCAN+rVV10": [9.3, 10.8, 11.7], "rev-vdW-DF2": [9.4, 10.8, 11.8], "optB88-vdW": [6.8, 8.8, 10.1], "HSE06-D3(BJ)": [7.9, 9.6, 10.8], "ωB97M-V": [9.1, 10.6, 11.6], "spread": [2.6, 2.0, 1.7]}}}, "fastest_reaction_by_r²SCAN+rVV10_at_250_C": {"equation": "OH* + BuSH → SBu* + H₂O", "sort": "condensation of its S–H with the face's O–H group", "lengths_at_its_top_Å": {"S–H, parting": 1.76, "Si–O, parting": 1.8, "H–O, forming": 1.11, "Si–S, forming": 2.4}, "reaction_energy_with_the_by_product_in_the_gas_eV": {"r²SCAN+rVV10": 0.29, "rev-vdW-DF2": 0.25, "optB88-vdW": 0.14, "HSE06-D3(BJ)": 0.13, "ωB97M-V": 0.24, "spread": "0.16 eV (55%)"}, "desorption_barrier_of_the_by_product_eV": {"r²SCAN+rVV10": 0.32, "rev-vdW-DF2": 0.26, "optB88-vdW": 0.31, "HSE06-D3(BJ)": 0.26, "ωB97M-V": 0.28, "spread": "0.06 eV (19%)"}, "vibrations": "calculated and estimated", "log10_prefactor_per_second_at_250_C": 11.5}, "other_reactions": [{"equation": "BuSH → SBu* + H*, by S–H scission, opening one of the face's Si–O bonds", "r²SCAN+rVV10": {"reaction_energy_eV": -0.4}, "notes_on_the_results": {"doubts": ["At 250 °C its product mostly falls back."]}}]}}, "inhibitor_layers": {"Cu(110)": {"form": "a layer of C₄H₉S from BuSH, held by S–Cu bonds (BuSH → C₄H₉S* + ½ H₂)", "molecules_in_the_cell": 6, "molecules_per_nm2": 5.6, "height_Å": 7.2, "bonds_to_the_face": {"S–Cu": {"for_each_molecule": 2.0, "mean_Å": 2.29}}, "share_of_the_face_hidden_from_above": 0.99, "widest_opening_from_above_Å": 0.5, "widest_opening_with_one_missing_Å": 0.8, "energy_of_adding_the_first_eV": {"r²SCAN+rVV10": -2.01, "rev-vdW-DF2": -1.66, "optB88-vdW": -1.75, "spread": "0.35 eV (17%)"}, "loss_by_heat": {"equation": "C₄H₉S* → C₄H₉* + S*", "doubts": ["Some of these results are doubtful; see the notes after them."], "reaction_energy_eV": {"r²SCAN+rVV10": 0.27, "rev-vdW-DF2": 0.34, "optB88-vdW": 0.34, "spread": "0.07 eV (26%)"}, "vibrations": "calculated and estimated", "log10_rate_of_crossing_its_top_per_molecule_per_second": {"r²SCAN+rVV10": [2.3, 4.4, 5.9], "rev-vdW-DF2": [0.3, 2.8, 4.6], "optB88-vdW": [0.1, 2.7, 4.4], "spread": [2.2, 1.7, 1.5]}, "notes_on_the_results": {"doubts": ["By r²SCAN+rVV10 at 250 °C its product mostly falls back, so its rate of crossing is an upper limit on its decomposing by this path.", "In C₄H₉S* → C₄H₉* + S* nothing was followed to the gas. Its products were reached by no joined path, and may still lie far above their lowest places. So the molecule may decompose nearly as fast as it crosses that top.", "Its reaction energy is that of a lower form of the product, to which no way was calculated.", "In the products of C₄H₉S* → C₄H₉* + S* one of the face's Cu atoms has moved 2.1 Å from its site, which their energy includes."]}}}, "SiOCH": {"no_layer": "No layer was built, since by r²SCAN+rVV10 the whole molecule leaves within a second even at 100 °C, and no reaction that was found would leave a lasting product within an hour at 1 kPa and up to 400 °C."}}, "precursor_on_a_full_layer": {"Cu(110)": {"note": "These take the layer as given, though r²SCAN+rVV10 doesn't show it to stay at 150 or 250 or 350 °C.", "cell": "1.08 nm², with 156 atoms in the slab and its layer, 2×2 k-points and a cutoff of 510 eV", "doubts": ["Some of these results are doubtful; see the notes after them."], "whole_molecule": {"held_by": "no bond or hydrogen bond, going by distances", "shortest_distances_Å": {"its H to an inhibitor's H": 2.19}, "height_of_its_Ru_above_the_undisturbed_layer's_highest_heavy_atom_Å": 3.5, "bader_charge_of_the_bound_molecule_e": 0.01, "binding_energy_eV": {"r²SCAN+rVV10": -0.56, "rev-vdW-DF2": -0.5, "optB88-vdW": -0.75, "spread": "0.25 eV (45%)"}, "vibrations": "estimated", "desorption": {"log10_rate_constant_per_second": {"r²SCAN+rVV10": [12.9, "at once", "at once"], "rev-vdW-DF2": ["at once", "at once", "at once"], "optB88-vdW": [10.6, 12.1, 13.1]}}}, "notes_on_the_results": {"doubts": ["The bound precursor comes within 2.6 Å of its periodic image, so its energy includes that contact."]}}}, "precursor_on_a_layer_with_one_molecule_missing": {"Cu(110)": {"note": "These take the layer as given, though r²SCAN+rVV10 doesn't show it to stay at 150 or 250 or 350 °C.", "cell": "1.08 nm², with 142 atoms in the slab and its layer, 2×2 k-points and a cutoff of 510 eV", "doubts": ["Some of these results are doubtful; see the notes after them."], "not_searched": ["The products of scission of its Ru–EtCp bond didn't keep their bonds as DFT relaxed them."], "whole_molecule": {"held_by": "no bond or hydrogen bond, going by distances", "shortest_distances_Å": {"its H to an inhibitor's H": 2.17}, "height_of_its_Ru_above_the_undisturbed_layer's_highest_heavy_atom_Å": 1.6, "bader_charge_of_the_bound_molecule_e": 0.01, "binding_energy_eV": {"r²SCAN+rVV10": -0.79, "rev-vdW-DF2": -0.66, "optB88-vdW": -0.99, "spread": "0.33 eV (42%)"}, "vibrations": "estimated", "desorption": {"log10_prefactor_per_second_at_250_C": 18.2, "log10_rate_constant_per_second": {"r²SCAN+rVV10": [10.1, 11.7, 12.7], "rev-vdW-DF2": [11.7, 13.0, "at once"], "optB88-vdW": [7.8, 9.8, 11.2], "spread": [3.9, 3.2, null]}}}, "fastest_reaction_by_r²SCAN+rVV10_at_250_C": {"equation": "Ru(EtCp)₂ → C₁₄H₁₇Ru* + H*, by C–H scission", "doubts": ["Some of these results are doubtful; see the notes after them."], "sort": "scission of one of its C–H bonds", "lengths_at_its_top_Å": {"C–H, parting": 1.79}, "vibrations": "estimated", "log10_prefactor_per_second_at_250_C": 12.3, "notes_on_the_results": {"doubts": ["By r²SCAN+rVV10 at 250 °C its H could return within a second, so its rate holds only if that H is carried off.", "Its saddle wasn't followed down to the reactants and the products.", "The search moved inhibitors by up to 2.2 Å across the face, and the energies include that. No barrier to those moves was calculated, so the layer may block more than this shows."]}}, "notes_on_the_results": {"doubts": ["The bound precursor comes within 2.9 Å of its periodic image, so its energy includes that contact."]}}}, "comparison": {"about": "These are calculated steps on ideal slabs, and no forecast of whether or where a film grows, even where the methods agree. A rule that we built on such steps called 22 of 50 published cases of selective deposition rightly (44%), where always saying “no selectivity” gets 25. What follows comes from the same states as the rates above. The precursor's uptake is how often an empty site gains it for at least a second. Where the bound molecule stays that long, every collision is assumed to count, less any that a calculated saddle before that state turns back. Otherwise it's the collisions times the chance of its likeliest reaction that leaves its central atom there. It has a range where a product can fall back or carry that atom off, or where the whole molecule, if it ignored its neighbours, would fill most sites but leaves within a second, as the further step that uses that state up takes a second or no time. Where r²SCAN+rVV10 has a by-product leave within that second, its calculated exit is the further step, and gives no range. By our own criterion the inhibitor stays where a lone molecule takes the layer's form within 100 s at 100 Pa, and then can't return to the gas within a second. A form that loses an H to a metal, or an acidic one to a bare metallic nitride's N or a metal's adsorbed O (whose hop to the metal is assumed), stays instead unless it's over 0.2 eV uphill in free energy, with that H adsorbed or gone as H₂ at 0.1 Pa, and always where we lack the H's energy. The layer is then taken to be complete, unless heat removes one of its molecules, or takes one over the top of a scission on a metal (other than a β hydrogen's), within a second, which may only thin it, and the precursor then has no rate. Nor has it where a form that wouldn't last crosses such a top, or loses one of two fragments other than H, sooner than it returns to the gas. Otherwise, where no form stays the surface is taken to be clean, though a few molecules may still break there, and where only another form does, whose layer wasn't calculated, the precursor has no rate. A layer is full by our own cut-off on what a further molecule gains, and a missing molecule's site is as it was before the inhibitor came. Further bonds, cross-links and reactions of a molecule's leftover ligands are left out, and only a few sorts of loss were searched. A form that has given off a by-product is assumed not to return, though on a hydroxylated oxide it might, by taking a neighbouring OH's proton.", "the_inhibitor's_fate": {"Cu(110)": {"r²SCAN+rVV10": ["thins or decomposes", "thins or decomposes", "thins or decomposes"], "rev-vdW-DF2": ["thins or decomposes", "thins or decomposes", "thins or decomposes"], "optB88-vdW": ["thins or decomposes", "thins or decomposes", "thins or decomposes"]}, "SiOCH": {"r²SCAN+rVV10": ["reacts too slowly to stay", "reacts too slowly to stay", "reacts too slowly to stay"], "rev-vdW-DF2": ["reacts too slowly to stay", "reacts too slowly to stay", "reacts too slowly to stay"], "optB88-vdW": ["reacts too slowly to stay", "reacts too slowly to stay", "reacts too slowly to stay"], "HSE06-D3(BJ)": ["reacts too slowly to stay", "reacts too slowly to stay", "reacts too slowly to stay"], "ωB97M-V": ["reacts too slowly to stay", "reacts too slowly to stay", "reacts too slowly to stay"]}}, "log10_of_the_precursor's_uptake_on_Cu(110)_over_that_on_SiOCH": {"without the inhibitor": {"r²SCAN+rVV10": ["18.8 to 22.8", 18.5, 15.1], "rev-vdW-DF2": ["15.0 to 17.9", 13.6, 10.8], "optB88-vdW": ["11.9 to 15.6", 11.8, 9.2], "spread": [7.2, 6.7, 5.9]}}, "at_250_C": {"the inhibitor": "By r²SCAN+rVV10, on Cu(110) the inhibitor thins or decomposes, and on SiOCH it reacts too slowly to stay. On Cu(110) heat breaks up a better-held molecule of the layer in very roughly 10^-4 s (C₄H₉S* → C₄H₉* + S*, +0.3 eV), though its fragments may rejoin. What that leaves can differ from the calculated gap.", "without the inhibitor": "By r²SCAN+rVV10, on Cu(110) the precursor is taken up by reacting (Ru(EtCp)₂ → C₁₄H₁₇Ru* + H*, by C–H scission), at about 10^4 s⁻¹. On Cu(110) that holds only if the H that it loses doesn't return. On SiOCH the precursor is taken up by reacting (O–H* + Ru(EtCp)₂ → O–Ru(EtCp)* + EtCpH), at under 10^-10 s⁻¹. On SiOCH part of that reaction's way has no calculated top, so the rate may be too high. Its calculated uptake is at least tenfold faster on Cu(110) by all 3 methods."}}, "run_times": {"about": "Measured hours of all the calculations that this pair draws on, most of which other records share. A card is a GPU.", "programs": ["dft", "dft", "PET-MAD-S 1.6.0", "simple-dftd3 1.7"], "r²SCAN+rVV10": {"core_hours": 2365.32, "card_hours": 0.04}, "rev-vdW-DF2": {"core_hours": 176.76}, "optB88-vdW": {"core_hours": 168.93}, "HSE06-D3(BJ)": {"core_hours": 0.17, "card_hours": 0.06}, "ωB97M-V": {"core_hours": 0.43, "card_hours": 0.14}, "searches, and other runs": {"core_hours": 589.67, "card_hours": 0.17}}}